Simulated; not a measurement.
{"formula": "ScPt5Ge", "space_group": "P4/mmm", "property": "Bader charges", "method": {"name": "r²SCAN, with Bader's analysis of the density", "program": "our DFT code", "known_error": "In our tests on over 100 crystals, our DFT code's and VASP's mean charges of an element differed by 0.01 e in the median, and by about 0.3 e at most, in perchlorates, where our DFT code's match a calculation with all the electrons."}, "notes": ["Sites are numbered by element in the order of the structure's list, and are given only where an element's atoms differ by 0.05 e or more.", "A Bader charge is not an oxidation state: in a salt it's usually smaller, and in an alloy it also counts how the atoms share the space.", "Our own script averages the atoms' charges, and gives any maximum of the density on a bond between two like atoms of a non-metal or metalloid to those atoms.", "Electrons between the atoms, as in an electride, count as an atom's unless the density has a maximum there.", "The values leave out spin–orbit coupling."], "values": {"mean_charges_e": {"Sc": 1.74, "Pt": -0.5, "Ge": 0.78}, "charges_of_unlike_sites_e": {"Pt1": -0.56, "Pt2": -0.49}, "mean_basin_volumes_Å3": {"Sc": 9.1, "Pt": 18.5, "Ge": 11.1}}, "structure": {"cell": {"a": 3.975, "c": 7.137}, "sites": [["Sc", "1a", 0, 0, 0], ["Pt", "1c", 0.5, 0.5, 0], ["Pt", "4i", 0, 0.5, 0.2825], ["Ge", "1d", 0.5, 0.5, 0.5]], "relaxed_in": "r²SCAN", "starting_structure": "a calculated one from the Alexandria database"}, "ground_state": {"method": "r²SCAN", "program": "our DFT code", "energy_above_hull_meV_per_atom": 0, "magnetic_order": "none"}, "run_times": {"this_property": ["Our DFT code, r²SCAN single point with Bader charges (7 atoms, 810 k-points): 18 s on 4 vCPUs (Intel Xeon)."]}}